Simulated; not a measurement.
{"material": "amorphous Hf₆₇Si₁₆Ti₉Zr₈ oxide", "family": "amorphous high-κ oxides", "design": {"base": "Hf", "second": "Zr", "second_percent": 8, "third": "Si", "third_percent": 16, "fourth": "Ti", "fourth_percent": 9, "nitrogen": 0}, "nominal_atomic_percent": {"Hf": 22.33, "O": 66.67, "Si": 5.33, "Ti": 3.0, "Zr": 2.67}, "method": "One cell of this glass, which learned potentials quenched from the melt and DFT then relaxed. One cell's values scatter about the glass's. Springs kept the hot anions from pairing. So fast a quench leaves more disorder than a real glass has, and the composition may really crystallise or unmix. VASP then calculated the cells in r²SCAN+rVV10 at one k-point, without spin. A cell counts as relaxed if no force is over 0.15 eV/Å. A learned potential proposes how the ions follow a strain or a field, and directions in which it slides are pinned. That can leave one cell's modulus a fifth too high. The moduli are Voigt's averages, an upper bound. Neighbours are counted within 1.32 times the cation's usual distance to its three nearest anions, and their means are over the cations. The mean bond length averages each kind of bond's median. The formation energy is from the elements' crystals and molecules, whose runs had their own cutoff and k-meshes, with no correction. The electrons' responses are plain r²SCAN's. The spectrum is of independent electrons on a finer mesh, with the empty bands raised by HSE06's shift. Tauc's line is fitted where α is 30,000 to 200,000 per cm, and no gap is given where it ends well below the cells' lowest transitions. The index is at 633 nm, from ε∞ in a finite field, with that spectrum's dispersion.", "check_against_measurements": {"summary": "Against measurements on dense films and bulk glasses of oxides and oxynitrides, this method's mean error, and its root-mean-square error in a change, were: density 1% low and 5% (45 cases); Young's modulus 18% low and 21% (29 cases); index 1% high and 3% (34 cases); dielectric constant κ 3% low and 37% (76 cases); Tauc gap 13% low and 23% (31 cases, and 1 with no value). Over amorphous materials of all sorts, they were 1% high and 2% for 50 bond lengths, and 1% high and 13% for 53 coordination numbers. No formation energy or thermal conductivity was compared.", "properties": {"density": {"bar": "met", "least_change_taken_as_resolved": "12%"}, "Young's modulus": {"bar": "missed, with an error in a change of 21% (23% among films), against a bar of 11% and 64% for predicting no change", "least_change_taken_as_resolved": "26%"}, "refractive index": {"bar": "missed, with an error in a change of 4.1% among films, against a bar of 3.5% and 19% for predicting no change", "least_change_taken_as_resolved": "7%"}, "dielectric constant κ": {"bar": "missed, with an error in a change of 37% (45% among films), against a bar of 15% and 90% for predicting no change", "least_change_taken_as_resolved": "57%"}, "Tauc gap": {"bar": "missed, with an error in a change of 23%, against a bar of 9% and 39% for predicting no change", "least_change_taken_as_resolved": "26%"}, "mean bond length": {"bar": "missed, with an error in a change of 2.7% among films, against a bar of 2% and 22% for predicting no change", "least_change_taken_as_resolved": "4%"}, "mean coordination number": {"bar": "missed, with an error in a change of 13% (15% among films), against a bar of 10% and 69% for predicting no change", "least_change_taken_as_resolved": "17%"}}}, "atoms_in_the_cell": {"Hf": 23, "O": 68, "Si": 5, "Ti": 3, "Zr": 3}, "density_g_per_cm3": 7.778, "youngs_modulus_gpa": 143.373, "mean_coordination": 6.029, "mean_bond_length_angstrom": 2.061, "formation_energy_ev_per_atom": -3.575, "static_dielectric_constant": 19.268, "refractive_index": 2.068, "tauc_gap_ev": 4.14, "bulk_modulus_gpa": 125.638, "shear_modulus_gpa": 54.731, "electronic_dielectric_constant": 4.149, "hse06_gap_between_levels_at_gamma_ev": 4.384, "failures": [], "structure_from_the_learned_potential": {"cubic_cell_side_angstrom": 10.725, "positions_angstrom": {"Hf": [[2.728, 10.665, 10.197], [5.321, 3.353, 0.927], [0.931, 8.398, 7.644], [0.972, 2.305, 3.825], [3.678, 2.523, 5.755], [6.258, 0.51, 5.611], [6.23, 6.068, 2.25], [0.684, 7.989, 10.662], [3.159, 4.876, 3.752], [5.973, 0.12, 0.262], [8.994, 2.506, 0.601], [9.127, 10.585, 8.639], [10.314, 5.131, 9.203], [10.714, 5.245, 5.509], [8.126, 3.605, 3.477], [9.537, 10.166, 5.313], [8.403, 7.174, 6.939], [0.743, 9.896, 2.697], [8.97, 7.868, 3.201], [0.322, 5.543, 2.174], [1.226, 2.375, 7.949], [7.296, 7.164, 10.257], [4.088, 0.089, 2.906]], "O": [[6.768, 2.047, 10.646], [5.266, 1.74, 7.04], [10.672, 5.994, 0.256], [5.215, 9.699, 4.259], [1.622, 2.121, 5.857], [6.875, 7.632, 3.57], [4.216, 7.116, 4.882], [7.762, 0.066, 4.297], [7.245, 2.78, 5.247], [6.584, 10.407, 2.09], [5.295, 4.79, 7.772], [2.118, 8.484, 6.04], [10.448, 9.899, 7.036], [2.934, 2.914, 3.857], [0.002, 4.128, 7.313], [10.531, 0.655, 4.03], [4.496, 4.283, 5.275], [0.929, 3.409, 9.769], [4.921, 1.694, 1.809], [4.575, 4.693, 2.313], [4.742, 1.308, 4.568], [9.15, 9.838, 2.316], [3.398, 5.135, 9.679], [1.206, 9.909, 0.67], [2.624, 1.83, 0.257], [0.25, 2.114, 1.403], [2.057, 5.828, 5.514], [1.792, 4.181, 1.455], [7.902, 8.812, 8.078], [6.915, 9.166, 10.444], [6.012, 5.832, 0.194], [8.272, 1.733, 2.447], [9.811, 6.144, 3.864], [1.965, 0.709, 8.53], [2.692, 9.013, 2.846], [4.705, 7.39, 2.167], [5.517, 7.682, 9.031], [10.272, 8.97, 9.342], [2.144, 0.666, 3.125], [4.809, 3.02, 9.583], [9.576, 4.122, 2.146], [9.2, 0.795, 10.373], [6.521, 6.779, 6.277], [7.036, 3.939, 1.746], [10.43, 6.964, 6.667], [9.844, 3.243, 4.83], [2.231, 6.449, 2.81], [8.627, 6.377, 8.904], [4.707, 10.458, 9.285], [3.462, 6.877, 7.45], [2.665, 7.499, 0.545], [8.273, 0.695, 6.587], [10.065, 1.659, 7.948], [3.055, 3.398, 7.633], [9.024, 3.895, 9.986], [6.884, 5.092, 4.013], [4.153, 10.173, 0.961], [10.622, 8.832, 4.205], [8.546, 5.078, 6.29], [1.045, 6.742, 8.928], [8.01, 7.013, 1.444], [2.326, 8.837, 9.156], [0.032, 7.812, 1.908], [7.375, 3.242, 7.871], [1.026, 4.42, 3.872], [5.823, 9.497, 6.608], [7.026, 0.407, 8.785], [8.414, 8.438, 5.298]], "Si": [[4.099, 4.166, 8.621], [3.134, 7.625, 2.116], [1.444, 2.883, 0.551], [7.973, 0.156, 2.698], [2.966, 7.121, 5.947]], "Ti": [[6.061, 9.368, 8.454], [5.815, 8.112, 4.963], [6.254, 2.109, 8.64]], "Zr": [[6.416, 4.707, 6.091], [8.927, 2.769, 6.654], [3.584, 7.085, 9.379]]}}, "structure_relaxed_by_dft": {"cubic_cell_side_angstrom": 10.708, "positions_angstrom": {"Hf": [[2.733, 10.642, 10.177], [5.323, 3.369, 0.903], [0.93, 8.403, 7.636], [0.948, 2.314, 3.763], [3.646, 2.502, 5.731], [6.258, 0.543, 5.58], [6.231, 6.056, 2.249], [0.676, 7.971, 10.656], [3.157, 4.859, 3.737], [5.965, 0.127, 0.262], [8.94, 2.528, 0.606], [9.113, 10.565, 8.641], [10.315, 5.129, 9.18], [10.7, 5.239, 5.5], [8.117, 3.599, 3.485], [9.532, 10.159, 5.308], [8.39, 7.154, 6.926], [0.751, 9.89, 2.689], [8.959, 7.857, 3.198], [0.323, 5.537, 2.177], [1.215, 2.36, 7.919], [7.276, 7.149, 10.232], [4.086, 0.099, 2.891]], "O": [[6.778, 2.063, 10.624], [5.24, 1.727, 7.018], [10.657, 5.969, 0.257], [5.199, 9.683, 4.254], [1.601, 2.112, 5.842], [6.876, 7.619, 3.575], [4.215, 7.097, 4.869], [7.758, 0.044, 4.294], [7.218, 2.757, 5.235], [6.554, 10.405, 2.103], [5.27, 4.797, 7.763], [2.125, 8.483, 6.034], [10.438, 9.908, 7.036], [2.913, 2.906, 3.845], [10.703, 4.113, 7.297], [10.507, 0.658, 4.013], [4.479, 4.267, 5.266], [0.934, 3.403, 9.75], [4.916, 1.694, 1.764], [4.585, 4.678, 2.312], [4.746, 1.324, 4.525], [9.134, 9.819, 2.302], [3.386, 5.104, 9.69], [1.205, 9.889, 0.669], [2.623, 1.818, 0.252], [0.258, 2.099, 1.426], [2.049, 5.825, 5.502], [1.79, 4.164, 1.471], [7.881, 8.786, 8.086], [6.899, 9.144, 10.445], [6.004, 5.792, 0.188], [8.254, 1.733, 2.463], [9.783, 6.126, 3.859], [1.958, 0.694, 8.504], [2.697, 9.006, 2.848], [4.709, 7.368, 2.172], [5.492, 7.686, 9.034], [10.247, 8.947, 9.33], [2.141, 0.675, 3.112], [4.804, 3.0, 9.551], [9.577, 4.097, 2.142], [9.198, 0.815, 10.363], [6.504, 6.767, 6.275], [7.05, 3.926, 1.74], [10.427, 6.947, 6.678], [9.819, 3.237, 4.822], [2.231, 6.44, 2.807], [8.624, 6.369, 8.888], [4.713, 10.501, 9.263], [3.467, 6.86, 7.436], [2.658, 7.5, 0.552], [8.255, 0.698, 6.578], [10.033, 1.66, 7.951], [3.042, 3.385, 7.612], [9.017, 3.892, 9.951], [6.865, 5.083, 4.008], [4.148, 10.144, 0.951], [10.606, 8.821, 4.197], [8.527, 5.073, 6.277], [1.075, 6.735, 8.933], [7.997, 7.002, 1.433], [2.331, 8.825, 9.141], [0.027, 7.791, 1.912], [7.333, 3.227, 7.853], [1.021, 4.421, 3.871], [5.84, 9.499, 6.59], [7.032, 0.388, 8.795], [8.42, 8.42, 5.3]], "Si": [[4.081, 4.153, 8.605], [3.138, 7.617, 2.118], [1.442, 2.872, 0.551], [7.958, 0.153, 2.694], [2.965, 7.111, 5.935]], "Ti": [[6.052, 9.356, 8.433], [5.81, 8.112, 4.962], [6.231, 2.076, 8.619]], "Zr": [[6.38, 4.706, 6.079], [8.907, 2.77, 6.654], [3.559, 7.059, 9.372]]}}, "run_times": ["melt and quench on the learned potential PET-MAD-S 1.6 (with VASP's single points, to correct its pressure), 6 runs (99 to 102 atoms): 5,337 to 6,764 s each on 4 vCPUs (AMD EPYC).", "r²SCAN+rVV10 relaxation in VASP, 6 runs (99 to 102 atoms): 444 to 1,483 s each on 16 vCPUs (AMD EPYC, Intel Xeon).", "r²SCAN response to a field in VASP, 4 runs (99 to 102 atoms): 871 to 3,867 s each on 16 vCPUs (AMD EPYC, Intel Xeon).", "r²SCAN+rVV10 force constants in VASP, 4 runs (99 to 102 atoms): 694 to 1,059 s each on 16 vCPUs (AMD EPYC, Intel Xeon).", "r²SCAN+rVV10 elastic constants in VASP, 6 runs (99 to 102 atoms): 1,194 to 2,071 s each on 16 vCPUs (AMD EPYC, Intel Xeon).", "HSE06 levels in VASP, 4 runs (99 to 102 atoms): 153 to 322 s each on 16 vCPUs (AMD EPYC, Intel Xeon).", "r²SCAN optical spectrum in VASP, 4 runs (99 to 102 atoms): 590 to 945 s each on 16 vCPUs (AMD EPYC, Intel Xeon)."]}